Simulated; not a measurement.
{"formula": "Cs2Al2ZrMo6O24", "space_group": "P-1", "property": "electric field gradients and quadrupole couplings", "method": {"name": "r²SCAN", "program": "dft", "known_error": "In our tests on 74 crystals, 83 quadrupole couplings of various elements lay typically 10% from the measured ones, and within 25% four times in five, though small ones can be far off."}, "notes": ["The gradients are for atoms at rest. Vzz is the tensor's principal value of largest size. A coupling is the size of eQVzz/h, for the isotope's tabulated quadrupole moment Q (Stone, IAEA, INDC(NDS)-0833, 2021). A site's number counts its element's sites in the structure's order.", "The remaining notes are on the crystal's structure and ground state.", "In a wide-gap oxide of Ti, V, Nb, Ta, Mo or W, the gap in r²SCAN is typically 0 to 15% below the measured edge of absorption, by our tests."], "caution": "Some of these results are doubtful; see the notes after them.", "structure": {"cell": {"a": 8.394, "b": 8.399, "c": 8.642, "alpha": 99, "beta": 99.11, "gamma": 99.37}, "sites": [["Cs", "2i", 0.1739, 0.6711, 0.6778], ["Al", "1a", 0, 0, 0], ["Al", "1e", 0.5, 0.5, 0], ["Zr", "1f", 0.5, 0, 0.5], ["Mo", "2i", 0.2042, 0.7226, 0.1572], ["Mo", "2i", 0.221, 0.19, 0.7248], ["Mo", "2i", 0.3152, 0.2936, 0.2624], ["O", "2i", 0.0235, 0.6004, 0.1686], ["O", "2i", 0.0978, 0.216, 0.5562], ["O", "2i", 0.1077, 0.0919, 0.851], ["O", "2i", 0.1229, 0.1687, 0.1679], ["O", "2i", 0.16, 0.8676, 0.0346], ["O", "2i", 0.281, 0.4729, 0.3647], ["O", "2i", 0.3009, 0.8369, 0.3539], ["O", "2i", 0.3359, 0.611, 0.0636], ["O", "2i", 0.3467, 0.3831, 0.8177], ["O", "2i", 0.3527, 0.0499, 0.667], ["O", "2i", 0.4336, 0.1917, 0.3953], ["O", "2i", 0.4351, 0.336, 0.1171]], "relaxed_in": "r²SCAN", "starting_structure": "a calculated one from the Materials Project"}, "values": {"sites": {"Cs": {"Vzz_1e21_V_per_m2": 5.28, "asymmetry": 0.46, "isotope": "133Cs", "quadrupole_coupling_size_MHz": 0.438, "highest_NQR_line_MHz": 0.092}, "Al1": {"Vzz_1e21_V_per_m2": -0.3, "asymmetry": 0.39, "Vzz_axis": "at 45° to its shortest bond (to O)", "isotope": "27Al", "quadrupole_coupling_size_MHz": 1.07, "highest_NQR_line_MHz": 0.312}, "Al2": {"Vzz_1e21_V_per_m2": 0.28, "asymmetry": 0.31, "Vzz_axis": "at 35° to its shortest bond (to O)", "isotope": "27Al", "quadrupole_coupling_size_MHz": 0.993, "highest_NQR_line_MHz": 0.293}, "Zr": {"Vzz_1e21_V_per_m2": 1.56, "asymmetry": 0.26, "isotope": "91Zr", "quadrupole_coupling_size_MHz": 6.63, "highest_NQR_line_MHz": 1.96}, "Mo1": {"Vzz_1e21_V_per_m2": 4.78, "asymmetry": 0.45, "isotope": "95Mo", "quadrupole_coupling_size_MHz": 2.55, "highest_NQR_line_MHz": 0.736}, "Mo2": {"Vzz_1e21_V_per_m2": 5.85, "asymmetry": 0.69, "isotope": "95Mo", "quadrupole_coupling_size_MHz": 3.11, "highest_NQR_line_MHz": 0.867}, "Mo3": {"Vzz_1e21_V_per_m2": 2.62, "asymmetry": 0.97, "isotope": "95Mo", "quadrupole_coupling_size_MHz": 1.4, "highest_NQR_line_MHz": 0.371}, "O1": {"Vzz_1e21_V_per_m2": -1.23, "asymmetry": 0.74, "isotope": "17O", "quadrupole_coupling_size_MHz": 0.764, "highest_NQR_line_MHz": 0.211}, "O2": {"Vzz_1e21_V_per_m2": -1.59, "asymmetry": 0.56, "isotope": "17O", "quadrupole_coupling_size_MHz": 0.984, "highest_NQR_line_MHz": 0.28}, "O3": {"Vzz_1e21_V_per_m2": 4.1, "asymmetry": 0.64, "isotope": "17O", "quadrupole_coupling_size_MHz": 2.54, "highest_NQR_line_MHz": 0.712}, "O4": {"Vzz_1e21_V_per_m2": 3.84, "asymmetry": 0.54, "isotope": "17O", "quadrupole_coupling_size_MHz": 2.38, "highest_NQR_line_MHz": 0.679}, "O5": {"Vzz_1e21_V_per_m2": 3.81, "asymmetry": 0.44, "isotope": "17O", "quadrupole_coupling_size_MHz": 2.36, "highest_NQR_line_MHz": 0.684}, "O6": {"Vzz_1e21_V_per_m2": -1.09, "asymmetry": 0.09, "isotope": "17O", "quadrupole_coupling_size_MHz": 0.675, "highest_NQR_line_MHz": 0.202}, "O7": {"Vzz_1e21_V_per_m2": 3.21, "asymmetry": 0.27, "isotope": "17O", "quadrupole_coupling_size_MHz": 1.99, "highest_NQR_line_MHz": 0.588}, "O8": {"Vzz_1e21_V_per_m2": 4.36, "asymmetry": 0.54, "isotope": "17O", "quadrupole_coupling_size_MHz": 2.7, "highest_NQR_line_MHz": 0.769}, "O9": {"Vzz_1e21_V_per_m2": 3.9, "asymmetry": 0.57, "isotope": "17O", "quadrupole_coupling_size_MHz": 2.42, "highest_NQR_line_MHz": 0.687}, "O10": {"Vzz_1e21_V_per_m2": 3.3, "asymmetry": 0.45, "isotope": "17O", "quadrupole_coupling_size_MHz": 2.04, "highest_NQR_line_MHz": 0.59}, "O11": {"Vzz_1e21_V_per_m2": 3.37, "asymmetry": 0.41, "isotope": "17O", "quadrupole_coupling_size_MHz": 2.08, "highest_NQR_line_MHz": 0.606}, "O12": {"Vzz_1e21_V_per_m2": 3.34, "asymmetry": 0.59, "isotope": "17O", "quadrupole_coupling_size_MHz": 2.07, "highest_NQR_line_MHz": 0.585}}}, "ground_state": {"method": "r²SCAN", "program": "dft", "energy_above_hull_meV_per_atom": 0, "magnetic_order": "none"}, "notes_on_the_results": {"notes": ["By Löwdin's projections, Al1's p orbital along the axis of Vzz holds 0.43 electrons, and the two across it 0.43 each on average; Al2's p orbital along the axis of Vzz holds 0.43 electrons, and the two across it 0.43 each on average. These counts move charge from anions to cations, so they compare only between sites with like neighbours, and to about 0.03 electron. In our tests an imbalance of under 0.2 electron followed the gradient poorly.", "Where the asymmetry is near 1, Vzz's sign and axis say little."]}, "run_times": {"this_property": ["r²SCAN single point with electric field gradients (35 atoms, 75 k-points): 26 s on 16 vCPUs (Intel Xeon).", "r²SCAN single point (35 atoms, 75 k-points): 42 s on 16 vCPUs (Intel Xeon).", "Together these used 18 vCPU-minutes."]}}